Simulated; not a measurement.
{"formula": "LaSi", "space_group": "Pnma", "property": "relaxed structure and ground state", "method": {"name": "LDA", "program": "dft", "in_general": "The crystal is relaxed with density functional theory in a plane-wave PAW code, using LDA, the local density approximation, with spin. DFT starts from a learned potential's guess (PET-MAD or PET-OMat) where that lies near the starting structure, and from the starting structure too where the guess goes far. A few collinear magnetic orders are tried wherever a moment survives, and the relaxation keeps the starting symmetry unless such an order lowers it. All this is at 0 K, for perfectly ordered crystals, without zero-point energy, spin–orbit coupling, a Hubbard U or long-range dispersion forces.", "caveats": ["Its PAW files were made for PBE, and in tests two programs' LDA formation energies typically differed by 0.01 eV per atom, and by 0.02 in oxides."]}, "structure": {"cell": {"a": 8.308, "b": 3.929, "c": 5.936}, "sites": [["La", "4c", 0.1794, 0.25, 0.1122], ["Si", "4c", 0.0334, 0.25, 0.6172]], "relaxed_in": "LDA", "starting_structure": "a measured one from the Crystallography Open Database", "before_relaxation": {"space_group": "Pnma", "cell": {"a": 8.38, "b": 3.99, "c": 6.02}, "sites": [["La", "4c", 0.1801, 0.25, 0.1136], ["Si", "4c", 0.0303, 0.25, 0.6087]]}}, "values": {"volume_Å3_per_atom": 24.22, "density_g_per_cm3": 5.72, "formation_energy_eV_per_atom": -0.753, "band_gap_eV": 0.0, "magnetic_order": "none"}, "measured": ["Measured at an unlisted temperature: a = 8.380 Å, b = 3.990 Å and c = 6.020 Å (Raman and Steinfink, Acta Crystallographica 22, 688, 1967; COD 2310388). The relaxed volume is 3.7% smaller. In the measured cell, the relaxed fractional coordinates put every atom within 0.06 Å of its measured place."], "notes_on_the_results": {"notes": ["Relaxed LaSi: space group Pnma, 8 atoms in the primitive cell, 24.22 Å³ per atom, 5.72 g/cm³", "Neighbours: La has 7 Si at 3.09 to 3.24 Å and 8 La (4 at 3.75, 2 at 3.81 and 2 at 3.93 Å). Si has 2 Si at 2.47 Å (105° apart) and 7 La at 3.09 to 3.24 Å.", "Formation energy: −0.753 eV per atom, from double hcp La (space group P6_3/mmc) and Si (space group Fd-3m).", "Magnetism: no moments. No lower state came from starting with parallel or opposed spins.", "Band gap (LDA): none, so it is a metal. The density of states at the Fermi level, averaged over about 0.1 eV, is 0.89 per eV per atom."]}, "run_times": {"this_calculation": ["LDA single point, 10 runs (8 atoms): from 6 s (168 k-points, light settings) to 23 s (168 k-points, spin-polarised, light settings) on 4 vCPUs (Intel Xeon), summing to 2.1 min.", "LDA single point, 2 runs (16 atoms, 96 k-points, spin-polarised, light settings): 9 to 22 s each on 16 vCPUs (Intel Xeon).", "LDA relaxation (8 atoms, 210 k-points, 5 steps): 15 s on 4 vCPUs (Intel Xeon).", "LDA single point with band energies (8 atoms, 240 k-points, bands at 212 k-points): 21 s on 4 vCPUs (Intel Xeon).", "Together these used 19 vCPU-minutes."]}}